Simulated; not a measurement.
{"material": "amorphous Si₆₀B₂₂Al₁₃Zr₅ oxide", "family": "silicate glasses and oxynitrides", "design": {"base": "Si", "second": "Al", "second_percent": 13, "third": "B", "third_percent": 22, "fourth": "Zr", "fourth_percent": 5, "nitrogen": 0}, "nominal_atomic_percent": {"Al": 4.6, "B": 7.79, "O": 64.6, "Si": 21.24, "Zr": 1.77}, "method": "One cell of this glass, which learned potentials quenched from the melt and DFT then relaxed. One cell's values scatter about the glass's. Springs kept the hot anions from pairing. So fast a quench leaves more disorder than a real glass has, and the composition may really crystallise or unmix. VASP then calculated the cells in r²SCAN+rVV10 at one k-point, without spin. A cell counts as relaxed if no force is over 0.15 eV/Å. A learned potential proposes how the ions follow a strain or a field, and directions in which it slides are pinned. That can leave one cell's modulus a fifth too high. The moduli are Voigt's averages, an upper bound. Neighbours are counted within 1.32 times the cation's usual distance to its three nearest anions, and their means are over the cations. The mean bond length averages each kind of bond's median. The formation energy is from the elements' crystals and molecules, whose runs had their own cutoff and k-meshes, with no correction. The electrons' responses are plain r²SCAN's. The spectrum is of independent electrons on a finer mesh, with the empty bands raised by HSE06's shift. Tauc's line is fitted where α is 30,000 to 100,000 per cm, and no gap is given where it ends well below the cells' lowest transitions. The index is at 633 nm, from ε∞ in a finite field, with that spectrum's dispersion.", "check_against_measurements": {"summary": "Against measurements on dense films and bulk glasses of oxides and oxynitrides, this method's mean error, and its root-mean-square error in a change, were: density 1% low and 5% (45 cases); Young's modulus 18% low and 21% (29 cases); index 1% high and 3% (34 cases); dielectric constant κ 3% low and 37% (76 cases); Tauc gap 13% low and 23% (31 cases, and 1 with no value). Over amorphous materials of all sorts, they were 1% high and 2% for 50 bond lengths, and 1% high and 13% for 53 coordination numbers. No formation energy or thermal conductivity was compared.", "properties": {"density": {"bar": "met", "least_change_taken_as_resolved": "12%"}, "Young's modulus": {"bar": "missed, with an error in a change of 21% (23% among films), against a bar of 11% and 64% for predicting no change", "least_change_taken_as_resolved": "26%"}, "refractive index": {"bar": "missed, with an error in a change of 4.1% among films, against a bar of 3.5% and 19% for predicting no change", "least_change_taken_as_resolved": "7%"}, "dielectric constant κ": {"bar": "missed, with an error in a change of 37% (45% among films), against a bar of 15% and 90% for predicting no change", "least_change_taken_as_resolved": "57%"}, "Tauc gap": {"bar": "missed, with an error in a change of 23%, against a bar of 9% and 39% for predicting no change", "least_change_taken_as_resolved": "26%"}, "mean bond length": {"bar": "missed, with an error in a change of 2.7% among films, against a bar of 2% and 22% for predicting no change", "least_change_taken_as_resolved": "4%"}, "mean coordination number": {"bar": "missed, with an error in a change of 13% (15% among films), against a bar of 10% and 69% for predicting no change", "least_change_taken_as_resolved": "17%"}}}, "atoms_in_the_cell": {"Al": 6, "B": 8, "O": 65, "Si": 21, "Zr": 1}, "density_g_per_cm3": 2.102, "youngs_modulus_gpa": 48.182, "mean_coordination": 3.806, "mean_bond_length_angstrom": 1.612, "formation_energy_ev_per_atom": -2.898, "bulk_modulus_gpa": 27.968, "shear_modulus_gpa": 19.863, "failures": [], "structure_from_the_learned_potential": {"cubic_cell_side_angstrom": 11.528, "positions_angstrom": {"Al": [[4.439, 10.681, 2.184], [4.297, 10.259, 7.966], [9.682, 5.591, 4.855], [6.541, 10.907, 0.613], [6.816, 0.493, 6.949], [5.167, 1.57, 11.314]], "B": [[11.383, 0.117, 9.302], [5.602, 8.213, 1.17], [1.09, 8.054, 5.25], [9.24, 3.36, 1.52], [7.064, 5.133, 9.103], [3.396, 1.317, 9.031], [10.304, 0.28, 11.279], [3.11, 7.89, 6.557]], "O": [[10.943, 6.465, 0.737], [6.337, 6.552, 5.222], [9.546, 0.034, 3.636], [5.152, 8.936, 5.036], [10.622, 8.153, 10.175], [2.621, 7.337, 1.615], [11.438, 1.152, 8.403], [3.881, 5.232, 2.417], [9.224, 0.249, 10.392], [4.472, 4.014, 7.786], [8.846, 9.103, 8.675], [0.754, 8.767, 0.59], [3.142, 9.024, 11.157], [8.27, 4.609, 4.888], [5.277, 11.164, 3.642], [10.139, 0.421, 6.185], [5.533, 7.896, 11.33], [4.263, 7.256, 6.754], [9.141, 6.946, 5.826], [5.783, 2.925, 0.591], [10.245, 5.873, 3.246], [5.332, 10.961, 6.627], [0.394, 2.251, 6.047], [11.514, 0.365, 10.642], [11.069, 4.782, 5.691], [2.057, 4.197, 6.643], [6.285, 2.09, 7.288], [2.287, 4.659, 9.134], [10.906, 8.301, 7.394], [11.402, 7.594, 5.003], [10.246, 0.243, 1.087], [10.499, 3.917, 1.549], [6.595, 8.363, 7.197], [7.258, 9.959, 10.692], [2.984, 9.301, 6.974], [6.953, 4.191, 10.079], [6.939, 4.714, 7.805], [3.476, 0.001, 8.697], [2.654, 2.149, 8.18], [2.045, 7.333, 5.944], [4.889, 9.063, 9.133], [3.337, 11.044, 5.129], [3.986, 1.853, 10.105], [5.802, 4.003, 5.56], [7.688, 11.516, 5.552], [5.487, 7.334, 2.176], [7.734, 11.382, 1.733], [5.708, 9.531, 1.489], [7.275, 6.463, 9.378], [1.181, 6.765, 10.33], [6.341, 4.985, 3.191], [4.908, 0.227, 0.896], [1.149, 5.227, 2.306], [8.279, 3.984, 0.781], [1.165, 11.335, 6.568], [6.683, 0.776, 10.789], [11.233, 10.374, 8.832], [2.867, 9.94, 2.053], [2.692, 5.123, 0.143], [7.388, 11.315, 8.416], [9.558, 9.559, 5.4], [1.384, 9.335, 4.873], [3.704, 6.779, 9.798], [6.042, 5.428, 0.665], [8.98, 2.203, 2.198]], "Si": [[4.906, 10.544, 5.045], [9.183, 11.123, 5.148], [9.067, 0.583, 2.182], [0.093, 7.528, 11.268], [10.145, 8.153, 5.934], [5.416, 5.696, 2.117], [2.313, 8.829, 1.042], [0.628, 3.797, 6.123], [5.919, 3.631, 7.126], [2.929, 3.726, 7.991], [11.514, 0.869, 6.815], [11.052, 5.388, 1.977], [2.466, 5.806, 10.236], [5.69, 7.743, 6.034], [10.429, 8.971, 8.793], [2.543, 5.711, 1.651], [7.721, 11.386, 9.958], [6.784, 4.079, 0.168], [2.138, 10.332, 5.857], [4.246, 8.185, 10.368], [6.75, 5.033, 4.75]], "Zr": [[7.104, 8.386, 9.11]]}}, "structure_relaxed_by_dft": {"cubic_cell_side_angstrom": 11.588, "positions_angstrom": {"Al": [[4.397, 10.744, 2.179], [4.458, 10.356, 8.031], [9.741, 5.605, 4.754], [6.536, 10.951, 0.663], [6.836, 0.472, 7.013], [5.226, 1.586, 11.412]], "B": [[11.449, 11.507, 9.343], [5.578, 8.249, 1.204], [1.009, 8.249, 5.415], [9.305, 3.377, 1.503], [7.099, 5.172, 9.185], [3.504, 1.373, 9.102], [10.278, 0.121, 11.302], [3.15, 8.052, 6.608]], "O": [[10.973, 6.464, 0.639], [6.359, 6.487, 5.35], [9.575, 0.071, 3.653], [5.296, 8.928, 5.031], [10.654, 8.104, 10.137], [2.649, 7.41, 1.516], [11.453, 1.02, 8.53], [3.864, 5.32, 2.432], [9.217, 0.149, 10.378], [4.506, 4.023, 7.771], [8.882, 9.249, 8.77], [0.722, 8.784, 0.515], [3.12, 9.115, 11.135], [8.341, 4.604, 4.833], [5.271, 11.19, 3.635], [10.512, 0.21, 6.126], [5.477, 7.909, 11.436], [4.286, 7.378, 6.791], [9.145, 6.967, 5.662], [5.885, 2.923, 0.627], [10.292, 5.911, 3.15], [5.364, 11.019, 6.564], [0.149, 2.432, 6.362], [11.507, 0.067, 10.702], [11.18, 4.909, 5.598], [2.055, 4.21, 6.681], [6.336, 2.067, 7.418], [2.346, 4.724, 9.143], [10.787, 8.222, 7.368], [11.472, 7.676, 4.989], [10.195, 0.14, 1.052], [10.579, 3.914, 1.515], [6.65, 8.394, 7.242], [7.244, 9.964, 10.815], [3.048, 9.436, 7.127], [7.012, 4.262, 10.193], [6.975, 4.704, 7.898], [3.67, 0.074, 8.727], [2.7, 2.193, 8.286], [2.099, 7.557, 5.916], [4.974, 9.13, 9.205], [3.314, 10.815, 5.032], [4.067, 1.911, 10.194], [5.936, 3.92, 5.615], [7.926, 0.109, 5.748], [5.527, 7.378, 2.226], [7.716, 11.439, 1.792], [5.651, 9.582, 1.493], [7.303, 6.52, 9.416], [1.209, 6.795, 10.345], [6.305, 5.005, 3.259], [4.914, 0.248, 0.925], [1.151, 5.298, 2.2], [8.327, 4.068, 0.846], [1.526, 0.216, 6.693], [6.714, 0.744, 10.888], [11.401, 10.268, 8.759], [2.827, 10.001, 1.992], [2.776, 5.192, 0.094], [7.164, 11.235, 8.521], [9.513, 9.575, 5.348], [1.024, 9.617, 5.412], [3.728, 6.869, 9.792], [6.045, 5.445, 0.72], [9.047, 2.187, 2.123]], "Si": [[4.924, 10.505, 5.015], [9.331, 11.183, 5.182], [9.078, 0.566, 2.182], [0.08, 7.535, 11.248], [10.134, 8.175, 5.85], [5.42, 5.741, 2.169], [2.285, 8.898, 0.96], [0.59, 3.916, 6.192], [5.979, 3.611, 7.198], [2.963, 3.757, 8.017], [0.083, 0.913, 6.933], [11.113, 5.411, 1.895], [2.519, 5.868, 10.245], [5.75, 7.748, 6.081], [10.454, 8.946, 8.771], [2.564, 5.786, 1.597], [7.685, 11.367, 10.029], [6.835, 4.125, 0.219], [2.165, 10.504, 6.071], [4.262, 8.26, 10.41], [6.805, 5.007, 4.792]], "Zr": [[7.149, 8.446, 9.156]]}}, "run_times": ["melt and quench on the learned potential PET-MAD-S 1.6 (with VASP's single points, to correct its pressure), 6 runs (96 to 101 atoms): 5,942 to 6,387 s each on 4 vCPUs (AMD EPYC).", "r²SCAN+rVV10 relaxation in VASP, 6 runs (96 to 101 atoms): 366 to 1,446 s each on 16 vCPUs (AMD EPYC).", "r²SCAN response to a field in VASP, 4 runs (96 to 99 atoms): 1,230 to 1,952 s each on 16 vCPUs (AMD EPYC).", "r²SCAN+rVV10 force constants in VASP, 4 runs (96 to 99 atoms): 457 to 1,535 s each on 16 vCPUs (AMD EPYC).", "r²SCAN+rVV10 elastic constants in VASP, 6 runs (96 to 101 atoms): 816 to 1,838 s each on 16 vCPUs (AMD EPYC).", "HSE06 levels in VASP, 4 runs (96 to 99 atoms): 156 to 207 s each on 16 vCPUs (AMD EPYC, Intel Xeon).", "r²SCAN optical spectrum in VASP, 4 runs (96 to 99 atoms): 546 to 682 s each on 16 vCPUs (AMD EPYC).", "r²SCAN response to a field in VASP (again, by damped steps, as the Born charges had missed their sum rule) (96 atoms): 2,025 s on 16 vCPUs (AMD EPYC)."]}